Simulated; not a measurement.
{"series": "Knocking Mo, kicked with any ligands of its own, off bare Mo(100), along the normal, after a modification (8 in the cell, or 10.1 per nm²)", "what_changes": "the modifier, and with it the site", "about": "These values are gathered from the members' own records, and the series may have further members that aren't given here. A pair of members is compared in the methods that have both. The methods disagree on it if two put it in opposite orders, each by more than any stated margin, and it's otherwise too close to tell if one is within that margin. Signs are counted likewise. A percentage is null where the mean size is within the margin. Agreement between methods doesn't show that they're right.", "quantities": [{"quantity": "the least kick that takes it off, in eV", "methods_and_checks": ["Molecular dynamics in r²SCAN in VASP, on few k-points, with each threshold found to within 3%. Where surfaces are compared, each has one site, chosen for its few bonds to the host, and beside a foreign atom if any is. It needn't be the easiest site. A group's atoms all get the same velocity, and the threshold for a recoil of just one of them could be quite different. A sample was searched again in other functionals. Three thresholds in r²SCAN were checked against electron-beam damage. A threshold's largest part is the energy to free an atom, which was checked by 24 elements' cohesive energies, without zero-point or spin–orbit terms. In r²SCAN those are a mean of 0.36 eV (6%) off, and the differences between elements 0.51 eV (25%), of which 94% have the right sign. The three thresholds meet the marks that were set beforehand, but those differences miss theirs, of 20%, so a comparison between elemental solids is rough."], "members": [{"member": "added F: Mo from atom 32, with 11 bonds to F and Mo", "note": "It probably has to squeeze past another atom.", "r²SCAN": 9.36}, {"member": "added N: Mo from atom 32, with 13 bonds to Mo and N", "note": "Its own record lists doubts.", "r²SCAN": 7.4}, {"member": "added S: Mo from atom 24, with 13 bonds to Mo and S", "note": "It probably has to squeeze past another atom.", "r²SCAN": 10.8}]}, {"quantity": "the frozen removal energy, in eV", "methods_and_checks": ["In VASP, on few k-points. The energy to take the kicked atoms far away with every atom frozen, theirs and the slab's, as single points on the r²SCAN structure. The slab and the free atoms are each neutral, and each the lowest that a few starting spins led to. The other methods start from r²SCAN's electronic states, and only rVV10 has long-range dispersion. Nothing relaxes, so it's more than a desorption energy. It can't be measured."], "members": [{"member": "added F: Mo from atom 32, with 11 bonds to F and Mo", "r²SCAN": 8.07, "r²SCAN+rVV10": 8.49, "PBEsol": 9.64, "RPBE": 7.5}, {"member": "added N: Mo from atom 32, with 13 bonds to Mo and N", "note": "Its own record lists doubts.", "r²SCAN": 7.6, "r²SCAN+rVV10": 8.02, "PBEsol": 9.31, "RPBE": 7.22}, {"member": "added S: Mo from atom 24, with 13 bonds to Mo and S", "r²SCAN": 7.3, "r²SCAN+rVV10": 7.72, "PBEsol": 9.06, "RPBE": 6.96}], "agreement": {"margin": 0.1, "all methods": {"on_each_member's_sign": {"agree": 3, "disagree": 0}, "on_each_pair's_order": {"agree": 3, "disagree": 0}}, "r²SCAN+rVV10 against r²SCAN": {"on_each_member's_sign": {"agree": 3, "disagree": 0}, "on_each_pair's_order": {"agree": 3, "disagree": 0}, "mean_difference": 0.42, "mean_absolute_difference_as_percent_of_the_mean_size": 5.5, "mean_absolute_difference_in_changes_between_members_as_percent_of_their_mean_size": 0.0}, "PBEsol against r²SCAN": {"on_each_member's_sign": {"agree": 3, "disagree": 0}, "on_each_pair's_order": {"agree": 3, "disagree": 0}, "mean_difference": 1.68, "mean_absolute_difference_as_percent_of_the_mean_size": 21.9, "mean_absolute_difference_in_changes_between_members_as_percent_of_their_mean_size": 24.7}, "RPBE against r²SCAN": {"on_each_member's_sign": {"agree": 3, "disagree": 0}, "on_each_pair's_order": {"agree": 3, "disagree": 0}, "mean_difference": -0.43, "mean_absolute_difference_as_percent_of_the_mean_size": 5.6, "mean_absolute_difference_in_changes_between_members_as_percent_of_their_mean_size": 29.9}}}]}